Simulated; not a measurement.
{"formula": "Eu2Mg3H10", "space_group": "C2/m", "property": "band gap and magnetic moments under pressure", "method": {"name": "r²SCAN, from cells of slightly less and more volume with the shape and atoms relaxed, at 0 K", "program": "dft", "known_error": "In our tests of r²SCAN on nine mostly stiff crystals without moments, the gap's dE/d ln V was on average 1.0 eV from the measured one and its dE/dP 7 meV per GPa, though a soft crystal's error per GPa can be many times that, and those tests say nothing of a magnet's slopes."}, "notes": ["The remaining notes are on the crystal's structure and ground state.", "The measured crystal that matches it was made under high pressure, and may be only metastable at normal pressure.", "r²SCAN can make the volume of a compound of divalent Eu 5% too small.", "r²SCAN puts europium's filled 4f states too high, so the real gap may be much wider than r²SCAN's.", "r²SCAN can choose the wrong magnetic order, or give one to a crystal that really has none."], "structure": {"cell": {"a": 17.378, "b": 5.62, "c": 7.246, "beta": 110.93}, "sites": [["Eu", "4i", 0.1165, 0, 0.722], ["Eu", "4i", 0.2231, 0, 0.3186], ["Mg", "4g", 0, 0.2415, 0], ["Mg", "4i", 0.3245, 0, 0.9755], ["Mg", "4i", 0.4248, 0, 0.5524], ["H", "4e", 0.25, 0.25, 0], ["H", "4h", 0, 0.2642, 0.5], ["H", "4i", 0.0118, 0, 0.1919], ["H", "4i", 0.2597, 0, 0.702], ["H", "4i", 0.3638, 0, 0.2579], ["H", "4i", 0.4808, 0, 0.823], ["H", "8j", 0.1151, 0.2244, 0.0337], ["H", "8j", 0.1542, 0.2526, 0.4817]], "relaxed_in": "r²SCAN", "starting_structure": "a measured one, of the deuterated compound, from the Crystallography Open Database"}, "values": {"gap_slope_with_pressure_meV_per_GPa": -29.4, "gap_slope_with_log_volume_eV": 1.37, "least_direct_gap_slope_with_log_volume_eV": 1.37, "log_moment_slope_with_log_volume": 0.0, "hydrostatic_bulk_modulus_GPa": 46.5}, "ground_state": {"method": "r²SCAN", "program": "dft", "energy_above_hull_meV_per_atom": 14, "band_gap_eV": 0.63, "magnetic_order": "ferromagnetic"}, "notes_on_the_results": {"notes": ["With 2% less and more volume (steps of 0.02 in ln V), and the shape and atoms relaxed, in the same magnetic order, the pressure changes by +0.97 and −0.90 GPa, which is a bulk modulus of 46.5 GPa. Each 1% of volume changes a by 0.30%, b by 0.29% and c by 0.40%, and the angles too.", "The r²SCAN gap changes by −27 meV when squeezed and by +28 meV when stretched, so dE/d ln V is 1.37 eV and dE/dP is −29.4 meV per GPa.", "The gap stays direct, so the least direct gap has nearly the same slope.", "The integral of the spin density's size, which is 0.95 μB per atom, changes by 0.00% when squeezed and by 0.00% when stretched, so d ln m/d ln V is 0.00. The net moment doesn't change."]}, "run_times": {"this_property": ["r²SCAN relaxation in a fixed cell, 7 runs (30 atoms, 135 k-points, spin-polarised): from 25 s (1 step) to 62 s (4 steps) on 16 vCPUs (AMD EPYC), summing to 5.0 min.", "r²SCAN single point with band energies, 3 runs (30 atoms, 135 k-points, spin-polarised): from 26 s (bands at 50 k-points) to 30 s (bands at 49 k-points) on 16 vCPUs (AMD EPYC), summing to 83 s.", "Together these used 1.7 vCPU-hours."]}}